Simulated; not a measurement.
{"material": "In3S4", "space_group": "Fd-3m (227)", "method": "Plane-wave PAW DFT in our DFT code, on a perfect, fully ordered crystal, which may really be disordered, or stable only at another pressure or temperature. The main method, r²SCAN, relaxed it at 0 K within its space group, and searched its primitive cell for a lower electronic or magnetic state. Its Fermi surface is in r²SCAN, PBEsol, LAK (the meta-GGA of Lebeda, Aschebrock and Kümmel), HSE06 and r²SCAN with spin–orbit coupling, all from that structure and any moments, with no further search. Spin–orbit coupling is left out unless it's named. The interpolated bands were cut into sheets at a row of energies, for a thermal mean at 295 K, and Chambers's formula was summed over the electrons' semiclassical orbits on them, without magnetic breakdown. Except in any section on phonons, the scattering isn't calculated. Every state is assumed to have either the same mean free path λ or the same relaxation time, whose size then cancels from the weak-field Hall coefficient.", "definitions": "The Hall tensor R is that of E = (R B) × J, and is negative for electrons. Its mean is a third of its trace. The Hall density is 1/|eR|, from that mean, and counts the carriers only for a single round pocket. ρλ is the resistivity times an equal path, and its mean is that of the mean conductivity. The Hall mobility is the size of the mean R over the mean resistivity, so in an anisotropic metal it mixes directions. It's left out where the anisotropy is extreme, or puts it above the mobility for every choice of axes. The ballistic conductance is per area of the named plane. x lies along a, y in the plane of a and b, and z at right angles to both.", "tests": "Our tests, as shares of a Hall tensor's largest component (or of 0.5e-10 m³/C, if that is more), for assumed scattering: in the main method, finer meshes and sheets moved about 4,000 metals' tensors at 0 K by a median 0.3%, about one in 100 by over 10%, and the worst by 56%. Our own sum over the triangles stands in for the orbits where the usual sheets failed, where ρλ differs over tenfold between directions, or where the tensors at 0 and 295 K lie very far apart. In PBEsol, VASP with BoltzTraP2 repeated 131 cells of up to 8 atoms within a median 2.5% for equal paths and 5% for equal times, though a tenth were over about 20% off, and the worst 73%. The finer settings moved the mean transverse magnetoresistance at 100 T nm by a median 0.3% of itself and up to 20%, where it's over 0.001%. HSE06's k-mesh is twice as coarse as the others', and neither it nor the phonons' meshes were tested.", "lab_check": "Our Hall coefficients missed their lab check, which was fixed beforehand for equal paths. In 15 nonmagnetic compounds at room temperature, two of them silicides and none an aluminide, the main method's differed from the measured ones by a median 59%, with one sign wrong, and 5 of 14 elements' signs were wrong too. For equal times the compounds' differed by 57%, with no sign wrong. With the phonons' own scattering they differed by 39%, with no sign wrong, in the 14 that gave a value. Most of the measurements are of films or were read off figures, and three doubtful ones were left out. Other studies of three of our worst misses, which we looked for only afterwards, differ from those used by up to tenfold and lie nearer to ours, so these figures may overstate our errors up to twofold.", "doubts": ["Some of these results are doubtful; see the notes after them."], "with_the_phonons'_scattering": "Its phonons weren't calculated, so its stability is unchecked too.", "Hall_coefficient_at_295_K_for_assumed_scattering_1e-10_m3_C": {"r²SCAN": {"equal_mean_free_paths": -8.96, "equal_relaxation_times": -8.34}, "PBEsol": {"equal_mean_free_paths": -8.82, "equal_relaxation_times": -7.92}, "LAK": {"equal_mean_free_paths": -9.02, "equal_relaxation_times": -8.71}, "HSE06": {"equal_mean_free_paths": -8.94, "equal_relaxation_times": -7.99}, "r²SCAN with spin–orbit coupling": {"equal_mean_free_paths": -8.96, "equal_relaxation_times": -8.32}}, "its_mean_for_equal_paths": {"sign": "All 5 methods with a value have it negative, though they share that assumption.", "range_across_methods_1e-10_m3_C": 0.2, "as_percent_of_their_mean_size": 2.2}, "from_that_mean": {"r²SCAN": {"sign": "as of electrons", "Hall_density_1e22_per_cm3": 0.697, "Hall_density_per_atom": 0.168, "Hall_mobility_for_each_nm_of_path_cm2_V_s": 3.76}, "PBEsol": {"sign": "as of electrons", "Hall_density_1e22_per_cm3": 0.708, "Hall_density_per_atom": 0.171, "Hall_mobility_for_each_nm_of_path_cm2_V_s": 3.73}, "LAK": {"sign": "as of electrons", "Hall_density_1e22_per_cm3": 0.692, "Hall_density_per_atom": 0.167, "Hall_mobility_for_each_nm_of_path_cm2_V_s": 3.79}, "HSE06": {"sign": "as of electrons", "Hall_density_1e22_per_cm3": 0.698, "Hall_density_per_atom": 0.168, "Hall_mobility_for_each_nm_of_path_cm2_V_s": 3.74}, "r²SCAN with spin–orbit coupling": {"sign": "as of electrons", "Hall_density_1e22_per_cm3": 0.697, "Hall_density_per_atom": 0.168, "Hall_mobility_for_each_nm_of_path_cm2_V_s": 3.76}}, "by_band_in_r²SCAN_for_equal_paths": {"about": "The bands near the Fermi level, upwards in energy, but for those with next to no part. Two that a screw axis sticks together on a face of the zone count as one.", "bands": [{"percent_of_the_conductivity": 34.3, "part_of_the_mean_Hall_coefficient_1e-10_m3_C": -0.694}, {"percent_of_the_conductivity": 23.0, "part_of_the_mean_Hall_coefficient_1e-10_m3_C": -2.52}, {"percent_of_the_conductivity": 16.1, "part_of_the_mean_Hall_coefficient_1e-10_m3_C": -2.04}, {"percent_of_the_conductivity": 13.7, "part_of_the_mean_Hall_coefficient_1e-10_m3_C": -1.89}, {"percent_of_the_conductivity": 12.9, "part_of_the_mean_Hall_coefficient_1e-10_m3_C": -1.82}]}, "magnetoresistance": {"about": "The rise of the resistivity in a field, in % and to no finer than 0.001, for equal paths. It depends only on the field times the path. A mean is over fields and currents along x, y and z. These values have no lab check.", "transverse_mean": {"r²SCAN": {"100 T nm": 0.23, "1000 T nm": 11.0}, "PBEsol": {"100 T nm": 0.26, "1000 T nm": 12.0}, "LAK": {"100 T nm": 0.2, "1000 T nm": 10.0}, "HSE06": {"100 T nm": 0.27, "1000 T nm": 12.0}, "r²SCAN with spin–orbit coupling": {"100 T nm": 0.22, "1000 T nm": 11.0}}, "longitudinal_mean": {"r²SCAN": {"100 T nm": 0.18, "1000 T nm": 7.3}, "PBEsol": {"100 T nm": 0.26, "1000 T nm": 9.6}, "LAK": {"100 T nm": 0.16, "1000 T nm": 6.8}, "HSE06": {"100 T nm": 0.25, "1000 T nm": 9.1}, "r²SCAN with spin–orbit coupling": {"100 T nm": 0.18, "1000 T nm": 7.3}}}, "Fermi_surface": {"r²SCAN": {"rho_lambda_1e-16_ohm_m2": 23.8, "mean_speed_1e5_m_s": 6.11, "ballistic_conductance_1e15_S_m2": {"(001)": 0.295, "(110)": 0.317, "(111)": 0.326}}, "PBEsol": {"rho_lambda_1e-16_ohm_m2": 23.6, "mean_speed_1e5_m_s": 5.99, "ballistic_conductance_1e15_S_m2": {"(001)": 0.296, "(110)": 0.32, "(111)": 0.33}}, "LAK": {"rho_lambda_1e-16_ohm_m2": 23.8, "mean_speed_1e5_m_s": 6.06, "ballistic_conductance_1e15_S_m2": {"(001)": 0.296, "(110)": 0.317, "(111)": 0.326}}, "HSE06": {"rho_lambda_1e-16_ohm_m2": 23.9, "mean_speed_1e5_m_s": 6.62, "ballistic_conductance_1e15_S_m2": {"(001)": 0.292, "(110)": 0.316, "(111)": 0.326}}, "r²SCAN with spin–orbit coupling": {"rho_lambda_1e-16_ohm_m2": 23.8, "mean_speed_1e5_m_s": 6.1, "ballistic_conductance_1e15_S_m2": {"(001)": 0.295, "(110)": 0.317, "(111)": 0.326}}}, "at_0_K": {"Hall_coefficient_1e-10_m3_C": {"r²SCAN": {"equal_mean_free_paths": -8.96, "equal_relaxation_times": -8.34}}, "largest_change_of_a_component_with_finer_meshes_and_sheets_in_r²SCAN": {"equal_mean_free_paths": {"1e-10_m3_C": 0.006, "percent_of_the_largest_component": 0.1}, "equal_relaxation_times": {"1e-10_m3_C": 0.006, "percent_of_the_largest_component": 0.1}}}, "copper_calculated_likewise": {"Hall_coefficient_at_295_K_1e-10_m3_C": {"with_the_phonons'_scattering": {"r²SCAN": -0.399, "PBEsol": -0.389, "RPBE": -0.477}, "equal_mean_free_paths": {"r²SCAN": -0.357, "PBEsol": -0.358, "LAK": -0.35, "HSE06": -0.375}, "equal_relaxation_times": {"r²SCAN": -0.452, "PBEsol": -0.453, "LAK": -0.444, "HSE06": -0.472}}, "transverse_magnetoresistance_at_100_T_nm_percent": {"r²SCAN": 0.027, "PBEsol": 0.027, "LAK": 0.027, "HSE06": 0.028}}, "structure_in_r²SCAN": {"conventional_cell": {"lengths_A": [11.0505, 11.0505, 11.0505], "angles_deg": [90.0, 90.0, 90.0]}, "primitive_vectors_A": [[0.0, 5.5252, 5.5252], [5.5252, 0.0, 5.5252], [5.5252, 5.5252, 0.0]], "fractional_sites": [["In", 0.75, 0.75, 0.75], ["In", 0.5, 0.5, 0.5], ["In", 0.125, 0.125, 0.125], ["In", 0.125, 0.125, 0.625], ["In", 0.125, 0.625, 0.125], ["In", 0.625, 0.125, 0.125], ["S", 0.8834, 0.8834, 0.8834], ["S", 0.8834, 0.8834, 0.3497], ["S", 0.8834, 0.3497, 0.8834], ["S", 0.3497, 0.8834, 0.8834], ["S", 0.3666, 0.3666, 0.9003], ["S", 0.3666, 0.3666, 0.3666], ["S", 0.3666, 0.9003, 0.3666], ["S", 0.9003, 0.3666, 0.3666]]}, "notes_on_the_results": {"doubts": ["In HSE06 the program warned of a possible lower state, with a gap or unpaired spins, though true metals can get that warning too. None was searched for."]}, "run_times": ["r²SCAN relaxation of the crystal, with a search for lower electronic states, in our DFT code (14 atoms): 67 s on 32 vCPUs (Intel Xeon).", "r²SCAN Fermi sheets at 295 K, with their orbits in a magnetic field, in our DFT code (14 atoms): 41 s on 16 vCPUs (AMD EPYC).", "r²SCAN Fermi sheets at 0 K, with their orbits in a magnetic field, in our DFT code, 2 runs (14 atoms): 15 to 83 s each on 16 vCPUs (Intel Xeon).", "PBEsol Fermi sheets at 295 K, with their orbits in a magnetic field, in our DFT code (14 atoms): 16 s on 16 vCPUs (AMD EPYC).", "LAK Fermi sheets at 295 K, with their orbits in a magnetic field, in our DFT code (14 atoms): 33 s on 16 vCPUs (Intel Xeon).", "HSE06 Fermi sheets at 295 K, with their orbits in a magnetic field, in our DFT code (14 atoms): 41 s on 16 vCPUs (AMD EPYC).", "r²SCAN with spin–orbit coupling Fermi sheets at 295 K, with their orbits in a magnetic field, in our DFT code (14 atoms): 40 s on 16 vCPUs (AMD EPYC)."]}